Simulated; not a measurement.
{"formula": "BaMgBe2(BO3)2F2", "space_group": "P-3c1", "property": "refractive index and optical absorption", "method": {"name": "r²SCAN by independent particles, moved to HSE06's gap, without excitons, local fields, phonons or spin–orbit coupling", "program": "dft", "known_error": "In our tests on 54 crystals with direct gaps over 1.2 eV, it missed the refractive index measured below the gap by 3% on average, while Abbe numbers were about a quarter too high, and absorption near the edge was often only half the measured."}, "notes": ["The onsets share the error of HSE06's gap. In our tests on 19 crystals other than halides to which it gave over 6 eV, HSE06 missed the measured gap, mostly an edge of absorption, by 0.65 eV on average, and was usually too narrow.", "The remaining notes are on the crystal's structure and ground state.", "The gap in r²SCAN is typically 20 to 30% too narrow, by our tests."], "structure": {"cell": {"a": 4.589, "c": 15.375}, "sites": [["Ba", "2a", 0, 0, 0.25], ["Mg", "2b", 0, 0, 0], ["Be", "4d", "1/3", "2/3", 0.1118], ["B", "4d", "1/3", "2/3", 0.4144], ["O", "12g", 0.0265, 0.3733, 0.4147], ["F", "4d", "1/3", "2/3", 0.217]], "relaxed_in": "r²SCAN", "starting_structure": "a calculated one from the Open Quantum Materials Database"}, "values": {"refractive_index_at_long_wavelengths": 1.63, "electronic_permittivity": 2.67, "refractive_index_at_589_nm": 1.64, "refractive_index_at_589_nm_by_polarisation": {"across c": 1.66, "along c": 1.62}, "birefringence_at_long_wavelengths": 0.038, "birefringence_at_589_nm": 0.039, "abbe_number": 85, "onset_of_direct_absorption_at_1_per_μm_eV": 8.39, "onset_above_band_gap_eV": 0.15, "onset_of_direct_absorption_at_10_per_μm_eV": 8.84, "direct_absorption_at_589_nm_per_μm": 0, "efficiency_of_an_ideal_solar_cell_0.5_μm_thick_by_direct_absorption_percent": 0.0}, "ground_state": {"method": "r²SCAN", "program": "dft", "energy_above_hull_meV_per_atom": 0, "magnetic_order": "none"}, "notes_on_the_results": {"notes": ["Every transition is moved up by 1.06 eV, which makes the least direct gap 8.24 eV, as in HSE06. That is also its band gap.", "The transition across r²SCAN's least direct gap, at Γ, is weak: its Kane energy 2|p|²/m is 0.96 eV, as a mean over polarisations (1.4 across c and 0.00 along c). That is summed over the 2 transitions within about 0.03 eV of the lowest. The first transition at that point whose mean Kane energy is 1 eV or more lies 0.11 eV higher.", "Some polarisation reaches 1 per μm at 8.35 eV, and at 8.76 eV all of them do, a spread of 0.41 eV. By axis, it is first reached at 8.35 eV across c and 8.76 eV along c.", "Up to 15 eV, the mean ε₂, smoothed by 0.1 eV, has 5 peaks, of which the lowest in energy and the most prominent are 3.1 at 9.9 eV, 2.7 at 10.8 eV, 2.7 at 13.0 eV and 2.6 at 14.7 eV."]}, "run_times": {"this_property": ["HSE06 single point with band energies (28 atoms, 36 k-points, bands at 4 k-points): 31 s on 16 vCPUs (AMD EPYC).", "r²SCAN single point with independent-particle optics (28 atoms, 72 k-points, 167 bands, k·p interpolation between the k-points): 66 s on 4 vCPUs (Intel Xeon).", "r²SCAN single point with independent-particle optics (28 atoms, 72 k-points, 1 k-point for the optics, 63 empty bands): 20 s on 4 vCPUs (AMD EPYC).", "Together these used 14 vCPU-minutes."]}}